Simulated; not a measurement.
{"formula": "Ag2BiSbSe4", "space_group": "Imma", "property": "point defect", "of": {"defect": "Pr on Bi's site"}, "method": {"name": "HSE06 supercell at one k-point, with the atoms held where r²SCAN left them after a search in PBEsol, and corrected for its size, with the 4f electrons of Pr held in the core, as many as Pr³⁺ has", "program": "VASP 6.6.1, with our DFT code for the band gap and the permittivities, and pydefect 0.10.1 for the correction", "known_error": "This sort of defect wasn't checked systematically, but donors' levels deeper than 0.1 eV were 0.3 eV from measured ones on average, and anion vacancies' 0.5 eV; any level at which the 4f shell of Pr gains or loses an electron is missing, and so is any charge that needs one."}, "notes": ["Charges from +2 to −2 were calculated, in a supercell of 64 atoms whose images lie 11.6 Å apart. There, at one mean-value k-point, away from Γ, VASP relaxed 15 defect structures with PBEsol, and then, with r²SCAN, the best at each charge that the defect held. A relaxation stops, often at its first step in the second functional, once it is predicted to gain under 4 meV more in the first or 8 meV in the second, and that gain is counted. One that runs out of steps may have up to 50 meV left. The size correction (after Kumagai and Oba) uses a static permittivity of 80 to over 200 by axis.", "The 4f electrons of Pr are held in the core, so any band edge, level or trapping that they would bring is left out.", "An electron that might trap itself beside it wasn't sought. Only the nearest neighbours are listed, so longer bonds may be left out.", "The remaining notes are on the crystal's structure and ground state.", "r²SCAN puts Cu's and Ag's filled d levels too high, so such a compound's gap is typically 0.6 to 1.1 eV too narrow, and can close."], "values": {"host_band_gap_eV": 0.66, "stable_charges": [0], "transition_levels": []}, "structure": {"cell": {"a": 8.181, "b": 8.224, "c": 11.604}, "sites": [["Ag", "4a", 0, 0, 0], ["Ag", "4c", 0.25, 0.25, 0.25], ["Bi", "4b", 0, 0, 0.5], ["Sb", "4d", 0.25, 0.25, 0.75], ["Se", "8h", 0, 0.0015, 0.246], ["Se", "8i", 0.2419, 0.25, 0.0007]], "relaxed_in": "r²SCAN", "starting_structure": "a calculated one from the Alexandria database"}, "ground_state": {"method": "r²SCAN", "program": "our DFT code", "energy_above_hull_meV_per_atom": 18, "magnetic_order": "none"}, "notes_on_the_results": {"notes": ["VASP then ran HSE06 on one of the defect's structures and on the perfect cell, with the atoms held. Those are the states that were stable in r²SCAN or might become so, and the hybrid hasn't tested any other charge. The valence-band top is the perfect cell's highest level, moved by r²SCAN's step from its k-point to the true top, and the gap of 0.7 eV is HSE06's by our DFT code. These values leave out spin–orbit coupling, which narrows the ground state's gap by 0.08 eV.", "The defect is neutral at every Fermi level, with no level found in the gap. No positive state was found to be stable in the gap. No negative state was found to be stable in the gap.", "Counting from the valence-band top, the study from r²SCAN's energies, in the same gap, has no level in the gap.", "At a charge of 0, it has 6 Se at 2.97 Å, where Bi had 6 Se at 2.95 Å."]}, "run_times": {"this_property": ["Our DFT code, HSE06 single point with band energies (16 atoms, 48 k-points, bands at 9 k-points): 6.2 min on 16 vCPUs (Intel Xeon).", "Our DFT code, HSE06 single point (16 atoms, 48 k-points): 3.6 min on 16 vCPUs (Intel Xeon).", "Our DFT code, r²SCAN single point with band energies (16 atoms, 48 k-points, bands at 4 k-points): 32 s on 4 vCPUs (Intel Xeon).", "Our DFT code, r²SCAN DFPT Γ-point phonons, permittivity and Born charges with their ground state (16 atoms, 72 k-points, 7×7×7 k-mesh for the density and further k-points of its own for the field's response): 9.0 min on 16 vCPUs (Intel Xeon).", "Our DFT code, r²SCAN DFPT Γ-point phonons with their ground state (16 atoms, 6×6×6 k-mesh): 6.0 min on 16 vCPUs (Intel Xeon).", "pydefect, finite-size charge corrections, 12 runs: 2 to 4 s each on 4 vCPUs (AMD EPYC), summing to 33 s.", "Its runs, timed or not, include those on the perfect crystal, and the semilocal search for the defect's structures."]}}